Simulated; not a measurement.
{"formula": "Ba2MgPt3Sb4", "space_group": "P-4m2", "property": "orbital make-up of the electronic states", "method": {"name": "r²SCAN+rVV10, with Löwdin's projections of the states", "program": "our DFT code", "known_error": "In our tests on 61 crystals, our DFT code and VASP agreed within 0.05 eV on a centre and 1 point on a share nine times in ten, but another choice of orbitals often changes a share by 10 to 60% of itself, and typically moves a centre by 0.1 eV, or by 0.3 for an early metal's d and 0.7 for a metal's p."}, "notes": ["Our DFT code projects the states on free atoms' orbitals, made orthogonal by Löwdin's method, and our own script averages over energy, so counts and shares are approximate.", "A shell's centre is the mean energy of the middle 80% of its filled states, over all its element's atoms, and its marks are the means around their 10% and 90% points. Its count includes its share of the bonds, so a formally empty shell has one too.", "Energies are from the Fermi level, and states are counted down to −12 eV, or −17 for Ba 5p, Sb 5s and Sb 5p. A shell may have gaps between its marks, so its centre is a mean and needn't be a level. Weight in a distant band can pull a mark far out, and the centre too.", "Densities of states are of both spins, and are converged to about 5%, except beside narrow peaks and in dips. Those at the Fermi level are averaged over about 0.1 eV, so beside a steep edge they take in its tail.", "The rest of the states lies in shells that aren't named, such as most elements' outer s, or in no orbital, as between the atoms. Most metals' empty p shells aren't projected on, so their neighbours' counts and shares take in part of that weight.", "The empty d shell of Ba is projected on for the shares, and not for the counts.", "The d shell of Ba is wide enough to take in part of the neighbours' states, so its weight at the Fermi level can be too high.", "These states are calculated without spin–orbit coupling, which would split Ba 5p, Pt 5d and Sb 5p."], "structure": {"cell": {"a": 4.725, "c": 11.087}, "sites": [["Ba", "2g", 0, 0.5, 0.2549], ["Mg", "1a", 0, 0, 0], ["Pt", "1b", 0.5, 0.5, 0], ["Pt", "2g", 0, 0.5, 0.6166], ["Sb", "1c", 0.5, 0.5, 0.5], ["Sb", "1d", 0, 0, 0.5], ["Sb", "2g", 0, 0.5, 0.8611]], "relaxed_in": "r²SCAN+rVV10", "starting_structure": "a calculated one from the Alexandria database"}, "values": {"filled_shells": {"Ba 5p": {"electrons_per_atom": 6.0, "centre_eV": -13.6, "lower_mark_eV": -13.8, "upper_mark_eV": -12.6}, "Pt 5d": {"electrons_per_atom": 9.2, "centre_eV": -3.38, "lower_mark_eV": -5.1, "upper_mark_eV": -1.5}, "Sb 5s": {"electrons_per_atom": 1.7, "centre_eV": -9.72, "lower_mark_eV": -11.6, "upper_mark_eV": -3.9}, "Sb 5p": {"electrons_per_atom": 3.9, "centre_eV": -3.39, "lower_mark_eV": -6.3, "upper_mark_eV": -0.8}}, "states_at_the_fermi_level_per_eV_per_atom": 0.28, "mean_states_per_eV_per_atom_in_ranges_from_the_fermi_level": {"−1.5 to 0 eV": 0.51, "−0.3 to 0 eV": 0.32, "0 to 0.3 eV": 0.28, "0 to 1.5 eV": 0.25}, "shares_at_the_fermi_level_percent": {"Sb 5p": 45, "Pt 5d": 27, "Ba 5d": 15, "Sb 5s": 4, "the rest": 9}, "states_at_the_fermi_level_per_eV_per_atom_of_its_element": {"Ba 5d": 0.21, "Pt 5d": 0.26, "Sb 5s": 0.026, "Sb 5p": 0.32}}, "ground_state": {"method": "r²SCAN+rVV10", "program": "our DFT code", "energy_above_hull_meV_per_atom": 32, "magnetic_order": "none"}, "notes_on_the_results": {"notes": ["Within 1.5 eV of the Fermi level the density of states, per eV and atom and averaged over about 0.1 eV, is highest (0.71) at −1.20 eV. Within 1.5 eV of the Fermi level it is lowest (0.17) at +1.30 eV."]}, "run_times": {"this_property": ["Our DFT code, r²SCAN+rVV10 single point with density of states, 2 runs (10 atoms, 256 k-points, 1,176-point k-mesh for the density of states): 32 to 39 s each on 16 vCPUs (AMD EPYC).", "Of these, the runs added for the analysis of the shells (methods run: r²SCAN+rVV10) used 10 vCPU-minutes.", "Of these, the runs added for the analysis of the Fermi level (methods run: r²SCAN+rVV10) used 8.5 vCPU-minutes.", "A calculation may also rest on runs that weren't added for it."]}}